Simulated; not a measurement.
{"material": "amorphous SiO₂/largely crystalline HfO₂ with an oxide layer of 75% Al and 25% Ce", "family": "dipole layers between amorphous silica and largely crystalline hafnia", "design": {"dopant": "Al", "codopant": "Ce", "share": 25}, "added_cations_1e14_per_cm2": {"Al": 5.44, "Ce": 1.81}, "method": "Learned potentials made this structure. NEP89 quenched the two films, and PET-MAD relaxed them, and then, with every mass set to 25 u, melted the middle of the stack at 5000 K, held it at 3200 K for 4.5 ps, cooled it to 1400 K in 9 ps and then to 100 K, and relaxed it. r²SCAN at 500 eV (PAW, Γ point, dipole correction) then relaxed it for up to 12 steps, towards 0.12 eV/Å. Atoms tagged 0 stayed where the potentials put them, and those tagged 2 moved as one body. The undoped stacks' and crystalline oxides' values were calculated beforehand in the DFT code, with the same PAW files. A threshold shift is the vacuum step of a blank, which is the same stack with a layer of HfO₂, less this stack's.", "check_against_measurements": "This method missed its check: for six elements, differences between mean shifts were 0.32 V off, where 0.25 was allowed and predicting no change gives 0.44. That supports a large change's direction, and not its size. The other quantities are unchecked. Measured with Al alone, in other stacks: +40 mV for each 10¹⁴/cm² (Suarez-Segovia et al., IEEE Electron Device Letters), and +0.12 V for 0.56 nm of its oxide (Zheng et al., IEEE Transactions on Electron Devices, 2022). No measured shift was compared for Ce.", "limits": "There is no silicon channel, gate metal or fixed charge, and the layer was put at the interface by hand. The potentials have no explicit long-range electrostatics. PET-MAD's energies favour large dipoles more than r²SCAN's do, so it probably exaggerates differences between layers. The slab's free faces can set its gap. The melt's height is fixed by an assumed volume for each oxide, which the added thickness mostly repeats.", "note": "This is one small glass. Its step scatters from glass to glass by 0.6 to 1.2 V, depending on the layer, so only the mean of many is a prediction. A state's shares are as the DFT code divides it among the atoms, and another division would give other shares.", "zero_of_the_shifts": "The blank only adds HfO₂ to HfO₂, which should shift nothing, yet its vacuum step lies 0.26 ± 0.05 V from that of the stack with no layer, for an unknown cause. So the zero of these shifts is unsure by about that much, and those from the blank were mostly more negative than the measured ones. This layer's mean shift is negative from the blank and positive from the stack with no layer, so the calculation doesn't show which way it moves a threshold.", "threshold_shift_of_all_cells_V": {"mean": -0.021, "standard_error": 0.073, "cells": 122, "mean_from_the_stack_with_no_layer": 0.248}, "r2SCAN": {"vacuum_step_hafnia_less_silica_eV": -0.484, "slab_gap_eV": 1.15, "highest_filled_state_shares": {"Si": 0.0, "O": 0.95, "Hf": 0.04, "Al": 0.01, "Ce": 0.0}, "lowest_empty_state_shares": {"Si": 0.0, "O": 0.04, "Hf": 0.0, "Al": 0.0, "Ce": 0.95}, "threshold_shift_V": -0.764, "largest_force_left_eV_per_angstrom": 0.352, "dopants": {"Al": {"effective_coordination_number": 4.03, "oxygen_bond_angstrom": 1.769, "share_of_its_oxygens_on_Si": 0.6, "share_of_its_oxygens_on_Hf": 0.3}, "Ce": {"effective_coordination_number": 4.39, "oxygen_bond_angstrom": 2.193, "share_of_its_oxygens_on_Si": 0.5, "share_of_its_oxygens_on_Hf": 0.4}}, "Si_O_Si_bridges": 41, "oxygens_on_one_Si": 15, "O_O_bonds": 0}, "structure_from_the_learned_potentials": {"cell_angstrom": [10.5, 10.5, 29.0], "elements": "Si O O O O O O Si O Si O O Si O Si Si O O O O O O O Si O Si Si Si O Si O O Si O Si O O O Si Si O O O O O O Si Si O O O O O O Si Si O O O O O Si Si O O O O Si O Si O Si Hf O O Hf O O Hf Hf Hf O O Hf O O Hf O O O O O O Hf Hf O O Hf O O O O O O O O Hf O O Hf O O Hf Hf O O Hf O O O O O O Hf O Hf O O O Hf O O O Hf Hf Hf Hf O O O O O Hf Hf O O O Al O O Al Al O Al O Al O Ce O Ce Al O O O O", "tags": "111010101010111010011001010101100011111010010110000111001101001101000001211112221112221121212212111211121112221221221211222121111212212121212222111111111111111111111", "positions_angstrom": [[7.733, 2.171, 10.788], [3.023, 10.156, 11.252], [8.312, 4.954, 12.46], [4.388, 4.452, 6.229], [2.451, 7.708, 12.004], [7.135, 4.186, 6.161], [9.386, 1.561, 10.973], [8.097, 5.47, 6.537], [7.342, 2.247, 12.312], [2.338, 1.19, 5.973], [7.198, 7.281, 15.508], [5.652, 2.505, 7.606], [5.713, 6.299, 9.301], [7.173, 6.313, 10.043], [9.747, 5.258, 11.881], [0.326, 8.301, 8.598], [8.549, 0.978, 15.835], [5.387, 7.601, 8.206], [7.51, 8.94, 7.14], [7.485, 8.952, 18.089], [5.539, 4.338, 12.533], [2.685, 3.723, 7.941], [7.8, 0.941, 7.73], [0.335, 2.554, 10.972], [9.202, 10.196, 5.584], [9.316, 3.878, 14.859], [0.176, 9.542, 5.916], [4.751, 5.784, 12.28], [9.549, 5.746, 5.836], [2.957, 1.274, 11.343], [10.152, 6.874, 12.19], [5.148, 8.707, 5.944], [6.307, 1.23, 8.378], [0.181, 9.492, 7.53], [2.03, 8.906, 11.047], [7.888, 3.573, 10.02], [9.624, 8.083, 9.651], [4.75, 6.207, 10.652], [8.222, 5.13, 9.639], [5.132, 10.328, 6.201], [7.673, 3.828, 14.691], [1.743, 5.409, 6.001], [5.978, 4.854, 8.442], [5.164, 2.702, 14.764], [0.517, 6.892, 7.808], [3.269, 1.835, 9.826], [5.707, 6.791, 15.044], [0.481, 6.482, 6.234], [0.49, 7.967, 5.448], [2.345, 2.781, 5.515], [3.814, 0.568, 5.655], [4.523, 7.61, 15.833], [1.697, 8.564, 9.486], [0.198, 3.901, 11.852], [2.765, 4.144, 6.371], [6.256, 7.944, 6.876], [6.646, 1.298, 9.958], [5.353, 6.859, 13.364], [8.501, 5.274, 8.112], [0.678, 0.612, 15.864], [6.557, 0.323, 5.538], [7.849, 10.387, 6.469], [9.896, 1.029, 14.963], [8.529, 9.187, 11.73], [1.267, 0.123, 5.343], [0.836, 2.713, 9.451], [5.297, 0.058, 7.826], [2.272, 2.344, 8.686], [1.971, 1.234, 7.556], [5.749, 4.013, 7.052], [7.004, 6.656, 6.257], [9.673, 8.184, 11.264], [9.958, 2.286, 23.221], [2.641, 2.917, 14.595], [7.243, 5.92, 18.019], [0.486, 5.941, 19.437], [9.729, 5.93, 17.644], [3.56, 4.035, 23.648], [2.117, 7.534, 22.126], [4.708, 5.783, 23.214], [3.24, 4.291, 18.659], [6.588, 7.557, 20.052], [3.524, 0.695, 16.605], [9.956, 5.785, 23.23], [5.958, 5.784, 21.629], [6.0, 0.533, 23.596], [0.202, 2.185, 19.485], [3.641, 3.443, 16.927], [8.808, 7.536, 23.657], [9.55, 3.689, 16.443], [8.811, 0.542, 23.656], [1.846, 0.521, 19.918], [8.809, 4.034, 23.652], [4.706, 9.281, 23.22], [0.564, 9.099, 19.595], [0.707, 9.279, 21.645], [1.706, 8.206, 15.411], [8.506, 4.252, 18.152], [1.878, 5.765, 17.887], [0.751, 4.037, 23.594], [4.862, 3.772, 19.596], [1.409, 2.732, 18.01], [10.021, 0.221, 18.989], [3.235, 9.282, 21.832], [9.959, 4.155, 19.587], [4.3, 6.094, 18.432], [3.199, 7.416, 17.263], [8.487, 2.287, 21.832], [0.751, 0.535, 23.595], [7.373, 7.536, 22.123], [1.775, 9.115, 17.813], [3.559, 7.533, 23.647], [9.958, 9.285, 23.232], [5.975, 5.694, 19.526], [8.486, 9.288, 21.845], [3.232, 5.784, 21.831], [8.384, 0.312, 17.672], [0.714, 2.284, 21.639], [7.29, 4.078, 19.96], [7.298, 0.492, 20.092], [0.706, 5.788, 21.643], [3.238, 2.282, 21.838], [6.0, 4.04, 23.595], [6.276, 2.184, 19.281], [3.56, 0.532, 23.651], [6.049, 9.471, 19.431], [4.702, 0.777, 19.608], [4.278, 8.87, 18.434], [1.913, 4.179, 20.098], [7.374, 0.537, 22.128], [1.868, 7.503, 20.008], [8.485, 5.787, 21.842], [5.999, 7.53, 23.591], [8.391, 7.434, 17.149], [7.371, 4.037, 22.123], [3.261, 0.131, 18.427], [4.706, 2.284, 23.227], [9.861, 0.051, 13.713], [5.96, 2.29, 21.644], [9.674, 8.965, 16.747], [0.75, 7.536, 23.604], [5.96, 9.28, 21.638], [2.122, 4.033, 22.122], [2.123, 0.533, 22.124], [10.323, 5.076, 14.369], [10.039, 2.532, 14.283], [2.492, 5.704, 15.443], [9.625, 0.028, 12.072], [9.647, 5.457, 10.278], [5.516, 5.254, 15.427], [7.127, 3.819, 12.993], [3.991, 3.419, 13.426], [6.439, 0.732, 17.828], [6.17, 3.729, 15.822], [8.735, 2.207, 18.601], [0.804, 9.423, 16.299], [6.674, 3.366, 17.437], [1.41, 3.966, 16.114], [3.88, 2.044, 12.344], [1.765, 6.741, 13.861], [3.789, 2.137, 15.743], [9.796, 7.628, 19.502], [3.332, 5.125, 12.82], [1.344, 1.527, 11.693], [0.446, 9.316, 11.535]]}, "structure_after_r2SCAN": {"cell_angstrom": [10.5, 10.5, 29.0], "elements": "Si O O O O O O Si O Si O O Si O Si Si O O O O O O O Si O Si Si Si O Si O O Si O Si O O O Si Si O O O O O O Si Si O O O O O O Si Si O O O O O Si Si O O O O Si O Si O Si Hf O O Hf O O Hf Hf Hf O O Hf O O Hf O O O O O O Hf Hf O O Hf O O O O O O O O Hf O O Hf O O Hf Hf O O Hf O O O O O O Hf O Hf O O O Hf O O O Hf Hf Hf Hf O O O O O Hf Hf O O O Al O O Al Al O Al O Al O Ce O Ce Al O O O O", "tags": "111010101010111010011001010101100011111010010110000111001101001101000001211112221112221121212212111211121112221221221211222121111212212121212222111111111111111111111", "positions_angstrom": [[7.724, 2.288, 10.742], [2.939, 10.226, 11.293], [8.102, 5.126, 12.12], [4.388, 4.452, 6.229], [2.307, 7.842, 12.131], [7.135, 4.186, 6.161], [9.348, 1.629, 10.916], [8.097, 5.47, 6.537], [7.315, 2.422, 12.266], [2.338, 1.19, 5.973], [6.713, 7.815, 15.419], [5.652, 2.505, 7.606], [5.718, 6.311, 9.266], [7.176, 6.395, 9.966], [9.682, 5.408, 11.998], [0.326, 8.301, 8.598], [8.179, 1.456, 15.73], [5.387, 7.601, 8.206], [7.51, 8.94, 7.14], [7.094, 9.557, 17.97], [5.428, 4.51, 12.473], [2.685, 3.723, 7.941], [7.8, 0.941, 7.73], [0.3, 2.638, 10.94], [9.202, 10.196, 5.584], [9.207, 4.321, 14.729], [0.176, 9.542, 5.916], [4.599, 5.935, 12.194], [9.549, 5.746, 5.836], [2.94, 1.348, 11.339], [10.039, 7.094, 12.142], [5.148, 8.707, 5.944], [6.307, 1.23, 8.378], [0.181, 9.492, 7.53], [1.911, 9.001, 11.11], [7.939, 3.634, 9.929], [9.561, 8.187, 9.576], [4.69, 6.272, 10.572], [8.296, 5.228, 9.677], [5.132, 10.328, 6.201], [7.576, 4.254, 14.551], [1.743, 5.409, 6.001], [5.978, 4.854, 8.442], [5.238, 2.969, 14.7], [0.517, 6.892, 7.808], [3.275, 1.836, 9.809], [5.317, 7.132, 14.918], [0.481, 6.482, 6.234], [0.49, 7.967, 5.448], [2.345, 2.781, 5.515], [3.814, 0.568, 5.655], [3.945, 7.788, 15.57], [1.645, 8.565, 9.559], [0.057, 3.941, 11.813], [2.765, 4.144, 6.371], [6.256, 7.944, 6.876], [6.651, 1.358, 9.953], [5.094, 7.103, 13.228], [8.501, 5.274, 8.112], [0.336, 0.983, 15.714], [6.557, 0.323, 5.538], [7.849, 10.387, 6.469], [9.485, 1.343, 14.839], [8.391, 9.316, 11.598], [1.267, 0.123, 5.343], [0.828, 2.714, 9.421], [5.297, 0.058, 7.826], [2.272, 2.344, 8.686], [1.971, 1.234, 7.556], [5.749, 4.013, 7.052], [7.004, 6.656, 6.257], [9.55, 8.304, 11.182], [9.673, 2.896, 23.097], [2.763, 2.882, 14.45], [6.914, 6.463, 17.887], [0.242, 6.521, 19.316], [9.372, 6.602, 17.594], [3.275, 4.645, 23.524], [1.833, 8.144, 22.002], [4.424, 6.393, 23.09], [2.94, 4.916, 18.345], [6.255, 8.161, 19.915], [3.124, 1.034, 16.436], [9.672, 6.396, 23.106], [5.673, 6.394, 21.505], [5.715, 1.143, 23.471], [-0.124, 2.674, 19.437], [3.51, 3.628, 16.874], [8.524, 8.147, 23.532], [9.559, 4.398, 16.273], [8.527, 1.152, 23.532], [1.483, 1.079, 19.865], [8.525, 4.644, 23.527], [4.422, 9.891, 23.096], [0.213, 9.651, 19.526], [0.423, 9.889, 21.52], [1.382, 8.448, 15.531], [8.302, 4.851, 18.026], [1.624, 6.479, 17.763], [0.466, 4.647, 23.47], [4.534, 4.416, 19.388], [1.246, 2.96, 18.004], [9.613, 0.744, 18.977], [2.951, 9.892, 21.708], [9.754, 4.7, 19.444], [4.05, 6.702, 18.273], [2.842, 8.057, 17.28], [8.202, 2.897, 21.708], [0.467, 1.146, 23.47], [7.088, 8.146, 21.998], [1.417, 9.733, 17.754], [3.275, 8.144, 23.522], [9.674, 9.895, 23.107], [5.67, 6.276, 19.408], [8.202, 9.898, 21.721], [2.947, 6.394, 21.707], [8.001, 0.908, 17.632], [0.43, 2.895, 21.514], [7.017, 4.647, 19.814], [6.969, 1.123, 19.909], [0.421, 6.398, 21.518], [2.954, 2.893, 21.713], [5.716, 4.65, 23.47], [5.883, 2.829, 19.167], [3.276, 1.142, 23.526], [5.683, 10.059, 19.355], [4.34, 1.408, 19.495], [3.936, 9.528, 18.356], [1.737, 4.837, 19.893], [7.09, 1.147, 22.004], [1.615, 8.122, 19.866], [8.2, 6.397, 21.717], [5.715, 8.14, 23.466], [7.954, 8.003, 17.034], [7.086, 4.647, 21.998], [2.869, 0.788, 18.362], [4.422, 2.894, 23.103], [9.459, 0.345, 13.628], [5.676, 2.9, 21.52], [9.304, 9.492, 16.654], [0.466, 8.146, 23.48], [5.676, 9.89, 21.513], [1.837, 4.644, 21.998], [1.839, 1.143, 21.999], [9.986, 5.367, 13.763], [9.863, 2.864, 14.289], [1.802, 5.36, 15.298], [9.471, 0.13, 11.974], [9.708, 5.593, 10.318], [5.272, 5.588, 15.307], [7.037, 4.022, 12.848], [4.008, 3.545, 13.302], [6.05, 1.416, 17.654], [6.11, 4.163, 15.676], [8.594, 2.795, 18.356], [0.468, 9.771, 16.239], [6.535, 3.926, 17.313], [1.284, 3.287, 15.876], [3.932, 2.136, 12.263], [1.736, 6.838, 14.012], [3.969, 2.347, 15.731], [9.504, 8.16, 19.551], [3.22, 5.236, 12.788], [1.351, 1.675, 11.706], [0.325, 9.479, 11.506]]}, "run_times": ["melt and quench of 2 cells with the learned potential PET-MAD, 64 runs (165 atoms): 2,062 to 5,563 s each on 4 vCPUs (AMD EPYC, Intel Xeon).", "r²SCAN relaxation, 128 runs (165 atoms): 349 to 7,947 s each on 16 vCPUs (AMD EPYC, Intel Xeon).", "HSE06 single point, 4 runs (165 atoms): 695 to 924 s each on 16 vCPUs (AMD EPYC)."]}